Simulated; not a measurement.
{"formula": "LaTa7O19", "space_group": "P-6c2", "property": "surface energy and band edges", "of": {"face": "(1 0 -1 2)", "terminations": ["Ta (out of TaO), with O at 0.23 Å, 3 O (out of TaO4) at 0.54 Å and LaTa2O3 at 1.74 Å beneath it as cut", "TaO (out of TaO4), with O (out of TaO) at 0.57 Å and O at 0.86 Å beneath it as cut"]}, "method": {"name": "r²SCAN on a slab", "program": "dft"}, "notes": ["The cut isn't flat, but goes round some atoms.", "The cut breaks 15.5 Ta–O (1.99 to 2.47 Å) and 2.8 La–O (2.47 to 2.66 Å) bonds per nm², for the two new faces together.", "The slab's two sides differ, so its energy and stress are their means, and any pair of numbers is in the order of the terminations.", "The slab is bare and stoichiometric. A learned potential (PET-OMat) chose its cut.", "The values leave out spin–orbit coupling.", "The remaining notes are on the crystal's structure and ground state.", "In a wide-gap oxide of Ti, V, Nb, Ta, Mo or W, the gap in r²SCAN is typically 0 to 15% below the measured edge of absorption, by our tests.", "With spin–orbit coupling a gap in r²SCAN is usually too narrow, so it needn't be nearer the real one than the gap without."], "caution": "Some of these results are doubtful; see the notes after them.", "structure": {"cell": {"a": 6.243, "c": 20.029}, "sites": [["La", "2a", 0, 0, 0], ["Ta", "2c", "1/3", "2/3", 0], ["Ta", "12l", 0.0265, 0.3351, 0.1563], ["O", "4g", 0, 0, 0.1327], ["O", "4h", "1/3", "2/3", 0.1681], ["O", "6k", 0.0425, 0.2905, 0.25], ["O", "12l", 0.0977, 0.3888, 0.0575], ["O", "12l", 0.4206, 0.0877, 0.6538]], "relaxed_in": "r²SCAN", "starting_structure": "a calculated one from the Materials Project", "slab": {"atoms": 270, "thickness_A": 23.8, "surface_cell": {"a": 6.24, "b": 22.76, "gamma": 90.0}}}, "values": {"mean_surface_energy_J_per_m2": null, "ionisation_energy_eV": null, "electron_affinity_eV": null}, "ground_state": {"method": "r²SCAN", "program": "dft", "energy_above_hull_meV_per_atom": 0, "magnetic_order": "none"}, "notes_on_the_results": {"notes": ["As cut, the slab has an electric field inside, from a polar cut or from charge that passes between its sides, and it wasn't relaxed. Another termination of this face needn't have one. Such a field tilts a slab's levels, and makes its energy depend on its thickness. So its figures are unreliable, and none is given as a value.", "The remaining notes are on the crystal's structure and ground state.", "The ground state's band edges weren't searched for again with spin–orbit coupling, so its gap with that may be too wide."], "on_the_method": {"known_error": "None applies, since it gives no value."}}, "run_times": {"this_property": ["The learned potential PET-OMat, first guess at the structure, which DFT may not use (54 atoms): 13 s on 4 vCPUs (AMD EPYC).", "The learned potential PET-OMat, screening and relaxations of candidate slabs, 10 runs: from 9 s (at most 128 atoms) to 6.4 min (at most 200 atoms, 1 face) on 16 vCPUs, summing to 38 min.", "r²SCAN single point, 16 runs: from 32 s (108 atoms, 4 k-points, cell with vacuum) to 11 min (162 atoms, 27 k-points, cell with vacuum) on 16 vCPUs (AMD EPYC), summing to 70 min.", "r²SCAN single point, 5 runs (54 atoms): from 68 s (20 k-points) to 84 s (28 k-points) on 4 vCPUs (AMD EPYC), summing to 6.3 min.", "r²SCAN single point, 3 runs (270 atoms, cell with vacuum): from 11 min (18 k-points) to 35 min (27 k-points) on 32 vCPUs, summing to 58 min.", "r²SCAN relaxation in a fixed cell, 2 runs (6 k-points, cell with vacuum): 88 s (108 atoms, 8 steps) and 7.1 min (216 atoms, 9 steps) on 16 vCPUs (AMD EPYC).", "r²SCAN single point with band energies (216 atoms, 8 k-points, bands at 17 k-points, cell with vacuum): 9.5 min on 16 vCPUs (AMD EPYC).", "r²SCAN single point with band energies, 2 runs (54 atoms, bands at 1 k-point): 26 s (9 k-points) and 28 s (16 k-points) on 4 vCPUs (AMD EPYC).", "HSE06 single point with band energies (54 atoms, 9 k-points, bands at 1 k-point): 59 s on 16 vCPUs (AMD EPYC).", "HSE06 single point (108 atoms, 4 k-points, cell with vacuum): 42 min on 32 vCPUs (AMD EPYC).", "Together these used 88 vCPU-hours.", "These runs were for 6 cuts of its faces together."]}}